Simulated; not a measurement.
{"formula": "TlSnVCl6", "space_group": "P312", "property": "orbital make-up of the electronic states", "method": {"name": "r²SCAN+U+rVV10 (U = 1 eV on V), with Löwdin's projections of the states", "program": "our DFT code", "known_error": "In our tests on eleven compounds of Cr to Ni, VASP's U, which acts on other orbitals than our DFT code's, gave the d states 1 to 9 points more of the valence edge, in one made the lowest empty state another band's, and moved the d states' centre up by up to 0.4 eV and the anion's p down by up to 0.6 in the five where those were compared, while another choice of orbitals often changes a share by 10 to 60% of itself."}, "notes": ["Our DFT code projects the states on free atoms' orbitals, made orthogonal by Löwdin's method, and our own script averages over energy, so counts and shares are approximate.", "A shell's centre is the mean energy of the middle 80% of its filled states, over all its element's atoms, and its marks are the means around their 10% and 90% points. Its count includes its share of the bonds, so a formally empty shell has one too.", "Energies are from the valence-band top, and states are counted down to −17 eV. A shell may have gaps between its marks, so its centre is a mean and needn't be a level. Weight in a distant band can pull a mark far out, and the centre too.", "The U lowers the filled states of the shell that it acts on and raises the empty ones, so these figures depend on its size.", "The shares of the highest filled and the lowest empty state are means over any states that are degenerate with them. Those within 0.3 eV can differ, since a flatter band nearby can outweigh that state.", "The rest of the states lies in shells that aren't named, such as most elements' outer s, or in no orbital, as between the atoms. Most metals' empty p shells aren't projected on, so their neighbours' counts and shares take in part of that weight.", "These states are calculated without spin–orbit coupling, which would split Sn 5p and Tl 6p.", "The remaining notes are on the crystal's structure and ground state.", "In our tests on five chlorides and bromides, the gap in r²SCAN with a U was up to 1.5 eV too narrow.", "r²SCAN+U+rVV10 can choose the wrong magnetic order, or give one to a crystal that really has none."], "caution": "The crystal's structure or ground state is in some doubt; see the notes after the results.", "values": {"filled_shells": {"Tl 6s": {"electrons_per_atom": 2.0, "centre_eV": -3.83, "lower_mark_eV": -5.5, "upper_mark_eV": -1.4}, "Tl 6p": {"electrons_per_atom": 0.7, "centre_eV": null, "lower_mark_eV": null, "upper_mark_eV": -2.1}, "Sn 5s": {"electrons_per_atom": 1.9, "centre_eV": -4.89, "lower_mark_eV": -7.8, "upper_mark_eV": -0.4}, "Sn 5p": {"electrons_per_atom": 1.3, "centre_eV": null, "lower_mark_eV": null, "upper_mark_eV": -2.6}, "V 3d": {"electrons_per_atom": 3.4, "centre_eV": -2.47, "lower_mark_eV": -5.4, "upper_mark_eV": -0.6}, "Cl 3p": {"electrons_per_atom": 5.4, "centre_eV": -3.17, "lower_mark_eV": -4.7, "upper_mark_eV": -1.7}}, "shares_within_0.3_eV_of_the_valence_band_top_percent": {"Cl 3p": 48, "V 3d": 27, "Sn 5s": 21, "Tl 6p": 1, "Tl 6s": 1, "the rest": 1}, "shares_within_0.3_eV_of_the_conduction_band_bottom_percent": {"V 3d": 79, "Cl 3p": 16, "Sn 5s": 2, "Sn 5p": 1, "Tl 6p": 1, "the rest": 1}, "shares_of_the_highest_filled_state_percent": {"Cl 3p": 53, "Sn 5s": 24, "V 3d": 21, "the rest": 1}, "shares_of_the_lowest_empty_state_percent": {"V 3d": 87, "Cl 3p": 10, "Tl 6p": 1, "Sn 5p": 1, "the rest": 1}, "other_spins_edge_below_the_valence_band_top_eV": 0.48, "other_spins_edge_above_the_conduction_band_bottom_eV": 1.49, "top_and_bottom_have_opposite_spins": false}, "structure": {"cell": {"a": 6.895, "c": 6.452}, "sites": [["Tl", "1a", 0, 0, 0], ["Sn", "1d", "1/3", "2/3", 0.5], ["V", "1f", "2/3", "1/3", 0.5], ["Cl", "6l", 0.3903, 0.044, 0.7172]], "relaxed_in": "r²SCAN+U+rVV10 (U = 1 eV on V)", "starting_structure": "a calculated one from the Alexandria database"}, "ground_state": {"method": "r²SCAN+U+rVV10", "program": "our DFT code", "energy_above_hull_meV_per_atom": 85, "magnetic_order": "ferromagnetic", "kind_of_order_is_decided_in_this_method": false}, "notes_on_the_results": {"notes": ["Part of Tl 6p lies far down, among the s bands, which pull its lower mark down to −15.5 eV, and can pull its centre too, which comes out at −6.17 eV, so neither is given as a value.", "Part of Sn 5p lies far down, among the s bands, which pull its lower mark down to −15.4 eV, and can pull its centre too, which comes out at −5.63 eV, so neither is given as a value.", "The remaining notes are on the crystal's structure and ground state.", "The magnetic order is undecided, since the lowest states are too close to rank with confidence.", "The gap depends on the order: in r²SCAN+U+rVV10 and on the same k-points, another state, with opposed spins and no net moment, has a gap that is 0.08 eV wider.", "The electrons with a U may settle in several states, and this is the lowest that a search found in this cell."]}, "run_times": {"this_property": ["Our DFT code, r²SCAN+U+rVV10 single point with density of states (9 atoms, 5×5×5 k-mesh, 900-point k-mesh for the density of states, spin-polarised): 33 s on 16 vCPUs (AMD EPYC)."]}}